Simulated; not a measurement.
{"formula": "LaMnIrGe2", "space_group": "I-4m2", "property": "altermagnetism and spin splitting", "method": {"name": "r²SCAN", "program": "dft", "known_error": "Its classing of a given order agreed with a second analysis for all 137 antiferromagnets in our tests, so it is as sure as the calculated order and structure."}, "notes": ["In the calculated order, spins are opposed in half of the Mn–Mn pairs at 4.15 Å and in all at 5.86 Å. The real crystal's pattern can be another.", "The values leave out spin–orbit coupling.", "The remaining notes are on the crystal's structure and ground state.", "r²SCAN can give a metal moments that are too large, or that the real one lacks, and can choose the wrong order."], "caution": "The crystal's structure or ground state is in some doubt; see the notes after the results.", "structure": {"cell": {"a": 4.147, "c": 10.955}, "sites": [["La", "2a", 0, 0, 0], ["Mn", "2c", 0, 0.5, 0.25], ["Ir", "2d", 0, 0.5, 0.75], ["Ge", "4e", 0, 0, 0.3793]], "relaxed_in": "r²SCAN", "starting_structure": "a calculated one from the Alexandria database"}, "values": {"is_altermagnet": false, "largest_spin_moment_within_a_sphere_μB": 3.57}, "ground_state": {"method": "r²SCAN", "program": "dft", "energy_above_hull_meV_per_atom": 0, "magnetic_order": "antiferromagnetic"}, "notes_on_the_results": {"notes": ["It isn't an altermagnet, since a translation takes one spin's atoms to the other's, which makes the two spins' bands the same at every k-point. None of the orders that were searched is one.", "The remaining notes are on the crystal's structure and ground state.", "In its magnetic order, a distortion shifts atoms by up to 0.01 Å, which is averaged out in the structure that is given."]}}